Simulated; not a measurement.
{"material": "P6₃/mmc Mg(10-10) on Immm Ti₃B₄(001)", "family": "joints between two conductors", "design": {"substrate": "Ti3B4", "film": "Mg", "fit": 1}, "method": "One abrupt interface between two stoichiometric slabs in vacuum, at 0 K, with the film strained to the substrate. Indices are on the axes of each space group's standard setting. Each crystal was relaxed beforehand in r²SCAN+rVV10 in VASP. The learned potential PET-MAD ranked its faces and endings, and with D3 chose the arrangement, and but for magnetic metals and some other magnets set the film's thinning and inner displacements and each slab's far face, which DFT holds as they are. r²SCAN+rVV10 in our DFT code (PAW, 480 eV, dipole correction) relaxed up to 6 Å on each side of the interface, and the same atoms of each slab alone, for up to three pairs of endings. The values are those of the pair with the highest work of separation less the cost of its two cuts, which is the potential's less what the bare slabs gain in DFT.", "check_against_measurements": {"summary": "The works were compared with published values for 30 pairs. The 6 pairs of solid elements, whose values rest on estimated surface energies, were 0.27 J/m² off (root mean square), but the 24 of a metal on a carbide, nitride or boride, mostly measured as liquid drops and then raised by 28% (the median by which the solid metals' calculated surface energies exceed their liquids' measured surface tensions), were 1.3 J/m² too high on average, and their differences hardly beat predicting none (1.15 against 1.26 J/m²). The work functions of 41 faces, nearly all of elements, were 0.31 eV off, and 0.11 eV too low on average. Works between other compounds, and the distance, are unchecked. About a fifth of the library was added after this comparison: most of its magnets, ordered alloys and semimetals, every crystal of over 24 atoms, and those with Pr, Nd or a noble gas.", "properties": {"work of separation": {"bar": "missed, with an error in a change of 1.18 J/m², against a bar of 0.45 and 1.44 for predicting no change", "least_change_taken_as_resolved": "1.45 J/m²"}, "contact potential": {"bar": "missed, with an error in a change of 0.41 eV, against a bar of 0.30 and 0.82 for predicting no change", "least_change_taken_as_resolved": "0.45 eV"}}}, "warnings": ["Nothing tests how far the two crystals would react in time, or whether this interface could be grown. Other faces, endings or oxygen contents can give very different values."], "caution": "Some of these results are doubtful; see the notes after them.", "substrate": {"formula": "Ti3B4", "space_group": "Immm", "lattice_lengths_A": [3.033, 3.254, 13.715], "face": "(001)", "cells_in_the_ending": 1, "outer_planes_before_relaxing": "Ti, B at 0.7 Å, B at 1.7 Å, Ti at 2.5 Å", "on_the_relaxed_bare_face": "each element's outermost atom lies at a depth of 0.0 Å for Ti and 0.7 Å for B", "bare_work_function_eV": 3.84}, "film": {"formula": "Mg", "space_group": "P6_3/mmc", "lattice_lengths_A": [3.142, 3.142, 5.236], "face": "(10-10)", "cells_in_the_ending": 1, "outer_planes_before_relaxing": "Mg, Mg at 0.9 Å, Mg at 2.7 Å", "note": "The lattice lengths are the unstrained crystal's, and the bare levels the strained film's.", "bare_work_function_eV": 3.65}, "fit": "6 cells of Mg(10-10) on 10 of Ti₃B₄(001), with [1-213] along [100], in 98.7 Å² and 200 atoms; the film is strained by +1.8% and −1.8% in the plane and +0.3% along its normal", "values": {"work_of_separation_J_per_m2": 1.81, "shortest_distance_across_A": 2.7, "contact_potential_eV": -0.19}, "standard_errors": {}, "definitions": {"work_of_separation_J_per_m2": "The energy to part the interface into two relaxed slabs, with the film still strained.", "shortest_distance_across_A": "The shortest distance between an atom of the substrate and one of the film.", "contact_potential_eV": "The film's work function less the substrate's, on the bare faces that join."}, "search": ["the learned potential PET-MAD, with D3's dispersion, relaxed 32 placings, and has a work of separation of 2.41 J/m² for this one", "Ti₃B₄ ends, before relaxing and in one cell of its face, in Ti, B at 0.7 Å, B at 1.7 Å, Ti at 2.5 Å", "Mg ends, before relaxing and in one cell of its face, in Mg, Mg at 0.9 Å, Mg at 2.7 Å"], "other_endings": [], "bonding": "shortest distance across 2.70 Å (Mg–B, the film's atom first); contacts within 1.17 times their covalent radii and 0.7 Å of both atoms' shortest: Mg–Ti 39.5 per nm² at 2.80–3.51 Å", "structure": {"cell_A": [[-6.067, 0.0, 0.0], [-3.033, -16.27, 0.0], [0.0, 0.0, 40.32]], "symbols": "Ti B B Ti B B Ti Ti B B Ti B B Ti Ti B B Ti B B Ti Ti B B Ti B B Ti Ti B B Ti B B Ti Ti B B Ti B B Ti Ti B B Ti B B Ti Ti B B Ti B B Ti Ti B B Ti B B Ti Ti B B Ti B B Ti Ti B B Ti B B Ti Ti B B Ti B B Ti Ti B B Ti B B Ti Ti B B Ti B B Ti Ti B B Ti B B Ti Ti B B Ti B B Ti Ti B B Ti B B Ti Ti B B Ti B B Ti Ti B B Ti B B Ti Ti B B Ti B B Ti Mg Mg Mg Mg Mg Mg Mg Mg Mg Mg Mg Mg Mg Mg Mg Mg Mg Mg Mg Mg Mg Mg Mg Mg Mg Mg Mg Mg Mg Mg Mg Mg Mg Mg Mg Mg Mg Mg Mg Mg Mg Mg Mg Mg Mg Mg Mg Mg Mg Mg Mg Mg Mg Mg Mg Mg Mg Mg Mg Mg", "substrate_atoms": 140, "positions_from_the_learned_potential_A": [[-6.07, -11.39, 7.44], [-4.55, -9.76, 8.09], [-3.04, -13.02, 9.03], [-4.55, -11.39, 9.9], [-3.03, -13.02, 10.79], [-4.55, -13.02, 11.71], [-3.03, -11.39, 12.43], [-4.55, -9.76, 14.2], [-6.06, -11.39, 14.91], [-4.55, -11.39, 15.82], [-6.06, -13.02, 16.73], [-4.54, -11.37, 17.59], [-3.02, -11.35, 18.46], [-4.51, -12.95, 19.22], [-6.07, -8.13, 7.44], [-4.55, -6.51, 8.09], [-3.04, -9.76, 9.03], [-4.55, -8.13, 9.9], [-3.03, -9.76, 10.79], [-4.55, -9.76, 11.71], [-3.03, -8.14, 12.43], [-4.55, -6.51, 14.2], [-6.07, -8.14, 14.9], [-4.55, -8.14, 15.81], [-6.07, -9.76, 16.69], [-4.55, -8.14, 17.57], [-3.03, -8.13, 18.46], [-4.55, -9.73, 19.19], [-6.07, -4.88, 7.44], [-4.55, -3.25, 8.09], [-3.04, -6.51, 9.03], [-4.55, -4.88, 9.9], [-3.03, -6.51, 10.79], [-4.55, -6.51, 11.71], [-3.03, -4.88, 12.43], [-4.55, -3.25, 14.2], [-6.07, -4.88, 14.91], [-4.55, -4.88, 15.82], [-6.07, -6.52, 16.69], [-4.55, -4.91, 17.58], [-3.04, -4.92, 18.45], [-4.56, -6.54, 19.2], [-6.07, -1.62, 7.44], [-7.59, -16.27, 8.09], [-3.04, -3.25, 9.03], [-4.55, -1.63, 9.9], [-3.03, -3.25, 10.79], [-4.55, -3.25, 11.71], [-3.03, -1.63, 12.43], [-4.55, -0.0, 14.2], [-6.07, -1.62, 14.94], [-4.55, -1.62, 15.85], [-6.07, -3.26, 16.73], [-4.55, -1.63, 17.65], [-3.03, -1.65, 18.51], [-4.53, -3.33, 19.2], [-3.04, -11.39, 7.44], [-7.59, -9.76, 8.09], [-6.07, -13.02, 9.03], [-7.58, -11.39, 9.9], [-6.07, -13.02, 10.79], [-7.58, -13.02, 11.71], [-6.07, -11.39, 12.43], [-7.58, -9.76, 14.2], [-3.03, -11.39, 14.91], [-7.58, -11.39, 15.82], [-3.03, -13.01, 16.73], [-7.58, -11.37, 17.59], [-6.06, -11.36, 18.47], [-7.6, -12.95, 19.22], [-3.04, -8.13, 7.44], [-1.52, -6.51, 8.09], [-6.07, -9.76, 9.03], [-1.52, -8.13, 9.9], [-6.07, -9.76, 10.79], [-7.58, -9.76, 11.71], [-6.07, -8.14, 12.43], [-1.52, -6.51, 14.2], [-3.03, -8.14, 14.9], [-1.52, -8.14, 15.81], [-3.03, -9.76, 16.7], [-7.58, -8.14, 17.57], [-6.06, -8.14, 18.43], [-7.56, -9.73, 19.2], [-3.04, -4.88, 7.44], [-1.52, -3.25, 8.09], [-6.07, -6.51, 9.03], [-1.52, -4.88, 9.9], [-6.07, -6.51, 10.79], [-1.52, -6.51, 11.71], [-6.07, -4.88, 12.43], [-1.52, -3.25, 14.2], [-3.03, -4.88, 14.91], [-1.52, -4.88, 15.82], [-3.03, -6.52, 16.69], [-1.52, -4.91, 17.58], [-6.07, -4.92, 18.46], [-1.5, -6.54, 19.2], [-3.04, -1.62, 7.44], [-4.55, -16.27, 8.09], [-6.07, -3.25, 9.03], [-1.52, -1.63, 9.9], [-6.07, -3.25, 10.79], [-1.52, -3.25, 11.71], [-6.07, -1.63, 12.43], [-1.52, -0.0, 14.2], [-3.03, -1.62, 14.94], [-1.52, -1.62, 15.85], [-3.04, -3.26, 16.73], [-1.51, -1.63, 17.64], [-6.06, -1.65, 18.53], [-1.53, -3.33, 19.21], [-6.07, -14.64, 7.44], [-4.55, -13.02, 8.09], [-3.04, -16.27, 9.03], [-4.55, -14.64, 9.9], [-3.03, -16.27, 10.79], [-4.55, -16.27, 11.71], [-3.03, -14.64, 12.43], [-4.55, -13.02, 14.2], [-6.07, -14.65, 14.93], [-4.55, -14.65, 15.85], [-3.03, -0.0, 16.76], [-4.55, -14.64, 17.64], [-3.03, -14.63, 18.5], [-1.51, -0.0, 19.28], [-3.04, -14.64, 7.44], [-7.59, -13.02, 8.09], [-6.07, -16.27, 9.03], [-7.58, -14.64, 9.9], [-6.07, -16.27, 10.79], [-7.58, -16.27, 11.71], [-6.07, -14.64, 12.43], [-7.58, -13.02, 14.2], [-3.03, -14.65, 14.94], [-7.58, -14.65, 15.85], [-6.06, -0.0, 16.76], [-7.58, -14.65, 17.65], [-6.07, -14.62, 18.54], [-4.55, -0.0, 19.35], [-2.97, -13.54, 32.88], [-7.52, -10.82, 32.11], [-3.73, -12.18, 30.19], [-2.21, -9.47, 29.33], [-2.97, -13.54, 27.48], [-7.52, -10.82, 26.57], [-3.91, -12.13, 24.5], [-2.13, -9.47, 23.8], [-3.06, -13.97, 21.59], [-5.97, -11.18, 21.3], [-7.52, -16.25, 32.88], [-6.01, -13.54, 32.11], [-8.28, -14.89, 30.19], [-6.76, -12.18, 29.33], [-7.52, -16.25, 27.48], [-6.01, -13.54, 26.57], [-8.46, -14.84, 24.8], [-7.05, -12.31, 23.8], [-7.57, -16.26, 22.44], [-6.1, -14.16, 21.25], [-2.97, -2.69, 32.88], [-4.49, -16.25, 32.11], [-3.73, -1.33, 30.19], [-5.25, -14.89, 29.33], [-2.97, -2.69, 27.48], [-4.49, -16.25, 26.57], [-3.52, -1.37, 24.79], [-5.42, -14.79, 24.16], [-3.02, -2.2, 21.43], [-1.49, -0.01, 22.1], [-1.46, -5.4, 32.88], [-6.01, -2.69, 32.11], [-2.21, -4.05, 30.19], [-0.7, -1.33, 29.33], [-1.46, -5.4, 27.48], [-6.01, -2.69, 26.57], [-1.99, -4.08, 24.41], [-0.5, -1.41, 24.18], [-6.14, -5.1, 21.33], [-6.03, -2.14, 21.25], [-6.01, -8.11, 32.88], [-4.49, -5.4, 32.11], [-6.76, -6.76, 30.19], [-5.25, -4.04, 29.33], [-6.01, -8.11, 27.48], [-4.49, -5.4, 26.57], [-6.75, -6.77, 24.5], [-4.95, -3.9, 23.79], [-6.07, -8.14, 21.44], [-3.06, -5.07, 21.32], [-4.49, -10.83, 32.88], [-2.97, -8.11, 32.11], [-5.25, -9.47, 30.19], [-3.73, -6.76, 29.33], [-4.49, -10.82, 27.48], [-2.97, -8.11, 26.57], [-5.22, -9.45, 24.45], [-3.78, -6.73, 23.8], [-2.99, -11.15, 21.34], [-3.04, -8.13, 21.22]], "relaxed_positions_A": [[-6.07, -11.39, 7.44], [-4.55, -9.76, 8.09], [-3.04, -13.02, 9.03], [-4.55, -11.39, 9.9], [-3.03, -13.02, 10.79], [-4.55, -13.02, 11.71], [-3.03, -11.39, 12.43], [-4.55, -9.76, 14.2], [-6.07, -11.39, 14.92], [-4.55, -11.39, 15.84], [-6.06, -13.01, 16.75], [-4.55, -11.37, 17.61], [-3.03, -11.36, 18.49], [-4.5, -12.98, 19.24], [-6.07, -8.13, 7.44], [-4.55, -6.51, 8.09], [-3.04, -9.76, 9.03], [-4.55, -8.13, 9.9], [-3.03, -9.76, 10.79], [-4.55, -9.76, 11.71], [-3.03, -8.14, 12.43], [-4.55, -6.51, 14.2], [-6.07, -8.14, 14.91], [-4.55, -8.14, 15.83], [-6.07, -9.76, 16.72], [-4.55, -8.13, 17.59], [-3.03, -8.13, 18.5], [-4.57, -9.73, 19.21], [-6.07, -4.88, 7.44], [-4.55, -3.25, 8.09], [-3.04, -6.51, 9.03], [-4.55, -4.88, 9.9], [-3.03, -6.51, 10.79], [-4.55, -6.51, 11.71], [-3.03, -4.88, 12.43], [-4.55, -3.25, 14.2], [-6.07, -4.88, 14.92], [-4.55, -4.88, 15.84], [-6.07, -6.51, 16.71], [-4.55, -4.9, 17.6], [-3.04, -4.92, 18.49], [-4.58, -6.54, 19.22], [-6.07, -1.62, 7.44], [-7.59, -16.27, 8.09], [-3.04, -3.25, 9.03], [-4.55, -1.63, 9.9], [-3.03, -3.25, 10.79], [-4.55, -3.25, 11.71], [-3.03, -1.63, 12.43], [-4.55, 0.0, 14.2], [-6.07, -1.62, 14.94], [-4.55, -1.62, 15.86], [-6.07, -3.26, 16.75], [-4.55, -1.62, 17.64], [-3.04, -1.63, 18.51], [-4.53, -3.3, 19.22], [-3.04, -11.39, 7.44], [-7.59, -9.76, 8.09], [-6.07, -13.02, 9.03], [-7.58, -11.39, 9.9], [-6.07, -13.02, 10.79], [-7.58, -13.02, 11.71], [-6.07, -11.39, 12.43], [-7.58, -9.76, 14.2], [-3.03, -11.39, 14.92], [-7.58, -11.39, 15.84], [-3.03, -13.02, 16.74], [-7.58, -11.37, 17.61], [-6.06, -11.37, 18.5], [-7.61, -12.98, 19.23], [-3.04, -8.13, 7.44], [-1.52, -6.51, 8.09], [-6.07, -9.76, 9.03], [-1.52, -8.13, 9.9], [-6.07, -9.76, 10.79], [-7.58, -9.76, 11.71], [-6.07, -8.14, 12.43], [-1.52, -6.51, 14.2], [-3.03, -8.14, 14.91], [-1.52, -8.13, 15.83], [-3.03, -9.76, 16.73], [-7.59, -8.13, 17.59], [-6.07, -8.13, 18.44], [-7.55, -9.73, 19.22], [-3.04, -4.88, 7.44], [-1.52, -3.25, 8.09], [-6.07, -6.51, 9.03], [-1.52, -4.88, 9.9], [-6.07, -6.51, 10.79], [-1.52, -6.51, 11.71], [-6.07, -4.88, 12.43], [-1.52, -3.25, 14.2], [-3.03, -4.88, 14.92], [-1.52, -4.88, 15.84], [-3.03, -6.51, 16.72], [-1.52, -4.9, 17.6], [-6.07, -4.9, 18.49], [-1.49, -6.53, 19.21], [-3.04, -1.62, 7.44], [-4.55, -16.27, 8.09], [-6.07, -3.25, 9.03], [-1.52, -1.63, 9.9], [-6.07, -3.25, 10.79], [-1.52, -3.25, 11.71], [-6.07, -1.63, 12.43], [-1.52, 0.0, 14.2], [-3.03, -1.62, 14.94], [-1.52, -1.62, 15.86], [-3.04, -3.25, 16.74], [-1.52, -1.63, 17.64], [-6.07, -1.64, 18.54], [-1.55, -3.3, 19.23], [-6.07, -14.64, 7.44], [-4.55, -13.02, 8.09], [-3.04, -16.27, 9.03], [-4.55, -14.64, 9.9], [-3.03, -16.27, 10.79], [-4.55, -16.27, 11.71], [-3.03, -14.64, 12.43], [-4.55, -13.02, 14.2], [-6.07, -14.65, 14.94], [-4.55, -14.65, 15.86], [-3.04, -0.0, 16.76], [-4.55, -14.64, 17.64], [-3.03, -14.64, 18.5], [-1.52, 0.0, 19.27], [-3.04, -14.64, 7.44], [-7.59, -13.02, 8.09], [-6.07, -16.27, 9.03], [-7.58, -14.64, 9.9], [-6.07, -16.27, 10.79], [-7.58, -16.27, 11.71], [-6.07, -14.64, 12.43], [-7.58, -13.02, 14.2], [-3.03, -14.65, 14.94], [-7.58, -14.65, 15.86], [-6.06, 0.0, 16.76], [-7.58, -14.65, 17.64], [-6.06, -14.63, 18.54], [-4.55, 0.0, 19.34], [-2.96, -13.53, 32.95], [-7.52, -10.82, 32.18], [-3.72, -12.18, 30.26], [-2.21, -9.46, 29.39], [-2.97, -13.53, 27.54], [-7.52, -10.82, 26.64], [-3.88, -12.11, 24.59], [-2.13, -9.46, 23.8], [-3.04, -13.94, 21.67], [-5.99, -11.21, 21.29], [-7.51, -16.24, 32.95], [-6.0, -13.53, 32.18], [-8.27, -14.89, 30.26], [-6.76, -12.17, 29.39], [-7.52, -16.24, 27.54], [-6.0, -13.53, 26.64], [-8.43, -14.84, 24.86], [-7.02, -12.28, 23.87], [-7.57, -16.26, 22.45], [-6.09, -14.16, 21.26], [-2.96, -2.68, 32.95], [-4.48, -16.24, 32.18], [-3.72, -1.33, 30.26], [-5.24, -14.88, 29.39], [-2.97, -2.68, 27.54], [-4.48, -16.24, 26.64], [-3.55, -1.37, 24.84], [-5.39, -14.78, 24.2], [-3.02, -2.25, 21.55], [-1.5, 0.0, 22.11], [-1.45, -5.4, 32.95], [-6.0, -2.68, 32.18], [-2.21, -4.04, 30.26], [-0.69, -1.33, 29.39], [-1.45, -5.4, 27.54], [-6.0, -2.68, 26.64], [-2.04, -4.1, 24.53], [-0.52, -1.42, 24.22], [-6.14, -5.06, 21.32], [-6.03, -2.11, 21.26], [-6.0, -8.11, 32.95], [-4.48, -5.4, 32.18], [-6.76, -6.75, 30.26], [-5.24, -4.04, 29.39], [-6.0, -8.11, 27.54], [-4.48, -5.4, 26.64], [-6.75, -6.77, 24.59], [-4.98, -3.93, 23.84], [-6.06, -8.13, 21.51], [-3.05, -5.08, 21.3], [-4.48, -10.82, 32.95], [-2.97, -8.11, 32.18], [-5.24, -9.46, 30.26], [-3.72, -6.75, 29.39], [-4.48, -10.82, 27.54], [-2.97, -8.11, 26.64], [-5.23, -9.45, 24.54], [-3.79, -6.76, 23.81], [-3.02, -11.14, 21.33], [-3.03, -8.13, 21.2]], "largest_force_eV_per_A": 0.029}, "notes_on_the_results": {"warnings": ["The joined cell has rearranged, moving an atom of Mg in Mg by 1.7 Å, and another search could end elsewhere."]}, "run_times": ["structure search with the learned potential PET-MAD and D3 (200 atoms): 191 s on 16 vCPUs (Intel Xeon).", "r²SCAN+rVV10 relaxation of a slab in our DFT code, 3 runs (60 to 200 atoms): 18 to 609 s each on 16 vCPUs (AMD EPYC).", "r²SCAN+rVV10 single point of a slab in our DFT code, 3 runs (60 to 200 atoms): 66 to 424 s each on 16 vCPUs (AMD EPYC, Intel Xeon)."]}